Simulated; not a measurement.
{"formula": "BaSrRhGa", "space_group": "R3m", "property": "Bader charges", "method": {"name": "r²SCAN+rVV10, with Bader's analysis of the density", "program": "our DFT code", "known_error": "In our tests on over 100 crystals, our DFT code's and VASP's mean charges of an element differed by 0.01 e in the median, and by about 0.3 e at most, in perchlorates, where our DFT code's match a calculation with all the electrons."}, "notes": ["A Bader charge is not an oxidation state: in a salt it's usually smaller, and in an alloy it also counts how the atoms share the space.", "Our own script averages the atoms' charges, and gives any maximum of the density on a bond between two like atoms of a non-metal or metalloid to those atoms.", "Electrons between the atoms, as in an electride, count as an atom's unless the density has a maximum there."], "structure": {"cell": {"a": 4.33, "c": 25.4}, "sites": [["Ba", "3a", 0, 0, 0], ["Sr", "3a", 0, 0, 0.1694], ["Rh", "3a", 0, 0, 0.7535], ["Ga", "3a", 0, 0, 0.4217]], "relaxed_in": "r²SCAN+rVV10", "starting_structure": "a calculated one from the Alexandria database"}, "values": {"mean_charges_e": {"Ba": 0.92, "Sr": 0.81, "Rh": -1.45, "Ga": -0.28}, "mean_basin_volumes_Å3": {"Ba": 40.4, "Sr": 41.8, "Rh": 32.0, "Ga": 23.3}}, "ground_state": {"method": "r²SCAN+rVV10", "program": "our DFT code", "energy_above_hull_meV_per_atom": 37, "magnetic_order": "none"}, "run_times": {"this_property": ["Our DFT code, r²SCAN+rVV10 single point with Bader charges (4 atoms, 1,728 k-points): 31 s on 4 vCPUs (AMD EPYC)."]}}